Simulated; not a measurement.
{"formula": "Na3SeF", "space_group": "Pm-3m", "property": "electric field gradients and quadrupole couplings", "method": {"name": "r²SCAN", "program": "dft", "known_error": "In our tests on 74 crystals, 83 quadrupole couplings of various elements lay typically 10% from the measured ones, and within 25% four times in five, though small ones can be far off."}, "notes": ["The gradients are for atoms at rest. Vzz is the tensor's principal value of largest size. A coupling is the size of eQVzz/h, for the isotope's tabulated quadrupole moment Q (Stone, IAEA, INDC(NDS)-0833, 2021).", "The remaining notes are on the crystal's structure and ground state.", "The gap in r²SCAN is typically 20 to 30% too narrow, by our tests."], "values": {"sites": {"Na": {"Vzz_1e21_V_per_m2": -1.11, "asymmetry": 0.0, "Vzz_axis": "along ⟨100⟩ (towards a neighbouring F)", "isotope": "23Na", "quadrupole_coupling_size_MHz": 2.79, "highest_NQR_line_MHz": 1.39}, "Se": {"Vzz_1e21_V_per_m2": 0.0}, "F": {"Vzz_1e21_V_per_m2": 0.0}}}, "structure": {"cell": {"a": 4.478}, "sites": [["Na", "3c", 0, 0.5, 0.5], ["Se", "1a", 0, 0, 0], ["F", "1b", 0.5, 0.5, 0.5]], "relaxed_in": "r²SCAN", "starting_structure": "a calculated one from the Alexandria database"}, "ground_state": {"method": "r²SCAN", "program": "dft", "energy_above_hull_meV_per_atom": 17, "magnetic_order": "none"}, "notes_on_the_results": {"notes": ["Among the atoms of Na, Vzz lies along 3 different directions."]}, "run_times": {"this_property": ["r²SCAN single point with electric field gradients (5 atoms, 500 k-points): 7 s on 4 vCPUs (Intel Xeon)."]}}